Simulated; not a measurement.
{"material": "ErSi on InAlAs₂(110)", "family": "semiconductors under one contact", "design": {"semiconductor": "InAlAs2", "face": "(110)", "contact": "ErSi"}, "name": "ErSi on InAlAs₂(110)", "semiconductor": "InAlAs2", "semiconductor_face": "(110)", "contact": "ErSi", "contact_structure": "CrB type", "contact_space_group": "Cmcm", "spin": "none, so any magnetic order is left out", "terminating_element": null, "segregated_element": null, "method": "Periodic cells of alternating semiconductor and contact, each with two interfaces and its own orientation of the contact, which takes the strain. The learned potential PET-MAD chose each cell's endings and arrangement. Our DFT code then relaxed all but the semiconductor's middle in r²SCAN (PAW, 480 eV). A barrier joins r²SCAN's Fermi level to the bulk's HSE06 band edges through the electrostatic potential in that middle, with spin–orbit coupling in the valence edge. It and the interface energy are means of the cell's two interfaces. The interface energy is against the bulk semiconductor and the strained contact, whose strain energy is the learned potential's, at the chemical potentials given, which are in the middle of any range that is left free, and against the pure element for any added atoms. That with no reservoir has each cell at the potentials that favour it least, of those that the two crystals allow with the difference between the two mixed elements held as given. A relaxation has settled once its forces are under 0.12 eV/Å and the next step promises under 0.03 eV, or once they are under 0.35 eV/Å and two steps have gained under 0.03 eV.", "check_against_measurements": {"summary": "The calculated electron barriers were compared with 84 published values, for cleanly laid metals and a few silicides on 16 semiconductors, and their difference between two semiconductors under one contact was 0.42 eV off (root mean square), or 0.38 eV without two partly finished cases. Diamond, SiC, GaN and ZnO were then set aside, as their barriers had been 0.6 to 1.2 eV off in separate checks of changing the contact, and on the other eleven it was 0.30 eV off, against 0.58 eV for predicting none, with barriers that were 0.16 eV too low on average, and nearly 0.4 eV on ZnS, ZnTe and CdTe. The difference between two contacts on one III–V crystal was worse than predicting none, and so was that between two nitrides or other such compounds on Si or Ge. On Ge, counting a later comparison, six of the seven contacts that were calculated under 0.35 eV measure 0.49 to 0.60. The ordered alloys, InAs, GaSb, AlSb, AlP, BP, BAs, BeTe, CdSe, the polar faces of CdS, compound contacts on any of these but Si and Ge, hole barriers, interface energies and the effect of changing the face are unchecked.", "properties": {"electron barrier": {"bar": "missed, with an error in a change of 0.42 eV, against a bar of 0.40 and 1.50 for predicting no change, once two partly finished cases are counted", "least_change_taken_as_resolved": "0.45 eV"}}, "failed": {"a barrier's change between two contacts on one III–V crystal": "an error in a change of 0.22 eV, against a bar of 0.40 and 0.17 for predicting no change", "a barrier's change between two nitrides or other such compounds on Si or Ge": "an error in a change of 0.36 eV, against a bar of 0.40 and 0.26 for predicting no change"}}, "known_limit": "Where our DFT code holds a lanthanide's 4f shell in the core, it uses pslibrary's PAW files with an added f projector. That projector was set by agreement with VASP, so a repeat in VASP isn't wholly independent.", "notes": ["arsenic's chemical potential is against its layers as r²SCAN relaxed them, which lie much further apart than in grey arsenic", "the 4f electrons of Er are held in the core, as for a trivalent atom", "every interface is clean and at 0 K; the search lets the outer 3 to 4 Å of each crystal mix, which for a reactive metal can take up most or all of the contact, as that may be only 11 Å thick", "the search is short and can miss the lowest arrangement, and the barriers have no image lowering or band bending", "the k-mesh is shifted to leave out the zone's centre, so states at a band's very edge aren't sampled; a negative barrier means that the Fermi level lies in the band, and its size is rough", "VASP supplied the band edges' small steps from the k-mesh to the true extrema, and the spin–orbit shift", "the learned potential was given Y in place of Er", "the two mixed elements' chemical potentials differ as the energies of formation of InAs and AlAs do, or as nearly as the contact allows", "InAlAs₂ is an ordered crystal, which stands for the alloy with equal parts"], "caution": "Some of these results are doubtful; see the notes after them.", "electron_barrier_eV": 0.34, "hole_barrier_eV": 1.02, "hse06_band_gap_eV": 1.36, "interface_energy_J_per_m2": 0.31, "interface_energy_with_no_reservoir_J_per_m2": 1.0, "values_are": "means over the cells", "cells_without_a_result": 0, "barrier_standard_error_eV": 0.07, "barrier_standard_error_is": "from the 0.14 eV by which such a contact's cells usually scatter", "chemical_potentials_against_the_elements_eV": {"In": -0.37, "Al": -0.85, "As": -0.37, "Er": -0.9, "Si": -0.9}, "cells": [{"contact_face": "(010)", "contact_strains_percent": [3.7, -1.5], "area_angstrom2": 98.1, "formula": "Al22As50Er32In24Si24", "electron_barrier_eV": 0.24, "hole_barrier_eV": 1.12, "interface_energy_J_per_m2": 0.05, "rough_electron_barriers_at_the_semiconductors_upper_and_lower_faces_from_the_field_in_its_middle_eV": [0.17, 0.31], "k_mesh": [4, 2, 1], "largest_force_eV_per_angstrom": 0.1, "relaxation_settled": true, "thickest_mixed_layer_angstrom": 2.2, "contact_atoms": 56, "contact_atoms_over_3.6_angstrom_from_the_semiconductors": 32, "structure_from_the_learned_potential": {"lattice_angstrom": [[8.311, 0.0, 0.0], [0.0, 11.803, 0.0], [-0.154, -2.142, 37.59]], "species": ["Si", "Si", "Si", "Si", "Si", "Si", "Er", "Er", "Er", "Er", "Er", "Er", "Er", "As", "Er", "Er", "Er", "Er", "As", "Al", "As", "As", "As", "Al", "As", "As", "In", "In", "As", "As", "In", "In", "Al", "As", "Al", "Al", "Al", "As", "As", "As", "As", "As", "As", "As", "In", "In", "In", "In", "Al", "As", "Al", "As", "Al", "As", "Al", "As", "As", "As", "As", "As", "In", "In", "In", "In", "Al", "As", "Al", "As", "Al", "As", "Al", "As", "As", "As", "As", "As", "In", "In", "In", "In", "Al", "As", "Al", "As", "Al", "As", "Al", "As", "As", "As", "As", "As", "In", "In", "In", "In", "Al", "Al", "As", "Al", "Al", "As", "As", "As", "Er", "As", "As", "In", "As", "As", "In", "In", "Er", "Er", "In", "As", "Er", "Er", "Er", "Er", "Er", "Er", "Si", "Si", "Si", "Si", "Si", "Si", "Si", "Si", "Si", "Si", "Si", "Si", "Er", "Er", "Er", "Er", "Er", "Er", "Er", "Er", "Er", "Er", "Er", "Er", "Si", "Si", "Si", "Si", "Si", "Si"], "cartesian_positions_angstrom": [[4.157, 10.358, -15.58], [8.305, 2.457, -15.368], [8.298, 6.465, -15.362], [4.164, 2.492, -15.375], [4.157, 6.448, -15.369], [8.3, 10.364, -15.317], [2.077, 4.461, -14.858], [2.114, 0.499, -14.739], [6.234, 4.467, -14.697], [2.106, 8.434, -14.702], [6.192, 0.517, -14.698], [6.192, 8.422, -14.69], [0.048, 2.49, -12.286], [2.039, 4.462, -12.186], [8.293, 10.378, -12.132], [8.297, 6.367, -12.081], [4.176, 2.601, -12.127], [4.099, 6.357, -12.103], [2.23, 0.459, -11.927], [4.332, 10.745, -11.775], [2.049, 8.316, -11.878], [6.157, 8.349, -11.867], [6.209, 0.588, -11.838], [0.932, 0.959, -9.817], [4.457, 4.6, -9.592], [8.135, 5.017, -9.455], [2.004, 3.6, -9.511], [6.619, 2.79, -9.533], [4.186, 10.453, -9.293], [0.084, 10.466, -9.134], [2.153, 8.829, -9.246], [6.248, 8.896, -9.254], [4.251, 5.767, -7.36], [2.046, 1.418, -7.448], [4.14, 11.855, -7.266], [0.013, 5.927, -7.224], [8.275, 11.869, -7.123], [2.162, 7.149, -7.267], [6.22, 1.403, -7.311], [6.252, 7.239, -7.251], [8.311, 10.455, -5.194], [8.311, 4.554, -5.194], [4.156, 10.455, -5.194], [4.156, 4.554, -5.194], [6.233, 8.852, -5.194], [6.233, 2.951, -5.194], [2.078, 8.852, -5.194], [2.078, 2.951, -5.194], [8.311, 0.0, -3.117], [6.233, 7.249, -3.117], [8.311, 5.901, -3.117], [6.233, 1.348, -3.117], [4.156, 0.0, -3.117], [2.078, 7.249, -3.117], [4.156, 5.901, -3.117], [2.078, 1.348, -3.117], [8.311, 10.455, -1.039], [8.311, 4.554, -1.039], [4.156, 10.455, -1.039], [4.156, 4.554, -1.039], [6.233, 8.852, -1.039], [6.233, 2.951, -1.039], [2.078, 8.852, -1.039], [2.078, 2.951, -1.039], [8.311, 0.0, 1.039], [6.233, 7.249, 1.039], [8.311, 5.901, 1.039], [6.233, 1.348, 1.039], [4.156, 0.0, 1.039], [2.078, 7.249, 1.039], [4.156, 5.901, 1.039], [2.078, 1.348, 1.039], [8.311, 10.455, 3.117], [8.311, 4.554, 3.117], [4.156, 10.455, 3.117], [4.156, 4.554, 3.117], [6.233, 8.852, 3.117], [6.233, 2.951, 3.117], [2.078, 8.852, 3.117], [2.078, 2.951, 3.117], [8.311, 0.0, 5.194], [6.233, 7.249, 5.194], [8.311, 5.901, 5.194], [6.233, 1.348, 5.194], [4.156, 0.0, 5.194], [2.078, 7.249, 5.194], [4.156, 5.901, 5.194], [2.078, 1.348, 5.194], [0.005, 10.325, 7.177], [4.185, 10.378, 7.217], [4.161, 4.596, 7.303], [8.287, 4.594, 7.317], [2.08, 2.998, 7.272], [2.112, 8.802, 7.283], [6.216, 8.774, 7.285], [6.226, 2.94, 7.312], [8.254, 11.578, 9.218], [4.271, 11.638, 9.286], [2.161, 1.211, 9.252], [8.231, 6.099, 9.302], [4.073, 6.053, 9.312], [6.278, 1.347, 9.414], [2.006, 7.498, 9.552], [6.146, 7.49, 9.572], [0.206, 2.031, 11.143], [4.019, 4.594, 11.313], [8.18, 4.706, 11.344], [3.859, 1.951, 11.388], [8.231, 10.922, 11.658], [4.054, 10.862, 11.676], [1.967, 9.304, 12.048], [6.159, 9.317, 12.076], [1.984, 6.214, 12.106], [6.064, 6.176, 12.142], [6.163, 2.35, 12.975], [1.885, 2.262, 13.392], [3.978, 0.357, 14.446], [8.187, 0.349, 14.47], [8.194, 4.218, 14.468], [3.967, 4.216, 14.488], [4.02, 8.293, 14.466], [8.169, 8.287, 14.48], [1.93, 6.26, 15.154], [6.088, 6.225, 15.164], [6.089, 10.245, 15.349], [1.931, 10.222, 15.356], [6.06, 2.289, 15.544], [1.925, 2.292, 15.711], [1.92, 4.38, 16.862], [6.077, 4.356, 16.863], [1.928, 8.218, 16.788], [6.084, 8.22, 16.775], [1.92, 0.283, 16.958], [6.077, 0.306, 16.951], [8.153, 6.292, 17.547], [4.01, 6.293, 17.535], [8.153, 10.153, 17.579], [4.012, 10.152, 17.562], [8.128, 2.326, 17.638], [4.02, 2.326, 17.639], [1.915, 4.309, 19.872], [6.084, 4.308, 19.896], [1.899, 8.213, 19.852], [6.101, 8.216, 19.858], [1.918, 0.348, 19.892], [6.085, 0.349, 19.915], [8.152, 6.262, 20.646], [3.999, 6.253, 20.555], [8.153, 10.183, 20.641], [4.002, 10.191, 20.561], [8.136, 2.332, 20.624], [4.019, 2.332, 20.616]]}, "structure_relaxed_in_r2scan": {"lattice_angstrom": [[8.311, 0.0, 0.0], [0.0, 11.803, 0.0], [-0.141, -2.126, 37.387]], "species": ["Si", "Si", "Si", "Si", "Si", "Si", "Er", "Er", "Er", "Er", "Er", "Er", "Er", "As", "Er", "Er", "Er", "Er", "As", "Al", "As", "As", "As", "Al", "As", "As", "In", "In", "As", "As", "In", "In", "Al", "As", "Al", "Al", "Al", "As", "As", "As", "As", "As", "As", "As", "In", "In", "In", "In", "Al", "As", "Al", "As", "Al", "As", "Al", "As", "As", "As", "As", "As", "In", "In", "In", "In", "Al", "As", "Al", "As", "Al", "As", "Al", "As", "As", "As", "As", "As", "In", "In", "In", "In", "Al", "As", "Al", "As", "Al", "As", "Al", "As", "As", "As", "As", "As", "In", "In", "In", "In", "Al", "Al", "As", "Al", "Al", "As", "As", "As", "Er", "As", "As", "In", "As", "As", "In", "In", "Er", "Er", "In", "As", "Er", "Er", "Er", "Er", "Er", "Er", "Si", "Si", "Si", "Si", "Si", "Si", "Si", "Si", "Si", "Si", "Si", "Si", "Er", "Er", "Er", "Er", "Er", "Er", "Er", "Er", "Er", "Er", "Er", "Er", "Si", "Si", "Si", "Si", "Si", "Si"], "cartesian_positions_angstrom": [[4.141, 10.348, -15.376], [8.291, 2.46, -15.292], [8.284, 6.443, -15.286], [4.152, 2.465, -15.262], [4.152, 6.461, -15.279], [8.294, 10.347, -15.257], [2.067, 4.454, -14.849], [2.092, 0.502, -14.695], [6.221, 4.454, -14.678], [2.079, 8.403, -14.653], [6.193, 0.506, -14.672], [6.198, 8.41, -14.65], [0.036, 2.489, -12.276], [2.048, 4.466, -12.237], [8.294, 10.361, -12.088], [8.297, 6.33, -12.075], [4.194, 2.638, -12.091], [4.083, 6.337, -12.08], [2.224, 0.462, -11.92], [4.344, 10.82, -11.882], [2.025, 8.277, -11.853], [6.173, 8.306, -11.854], [6.234, 0.577, -11.868], [0.948, 1.011, -9.837], [4.444, 4.667, -9.587], [8.137, 5.095, -9.451], [1.993, 3.631, -9.584], [6.609, 2.85, -9.604], [4.202, 10.462, -9.353], [0.082, 10.48, -9.147], [2.162, 8.86, -9.246], [6.252, 8.897, -9.256], [4.229, 5.791, -7.364], [2.052, 1.384, -7.411], [4.151, 11.846, -7.294], [0.01, 5.955, -7.231], [8.273, 11.869, -7.137], [2.154, 7.183, -7.253], [6.223, 1.426, -7.333], [6.236, 7.249, -7.241], [8.311, 10.455, -5.194], [8.311, 4.554, -5.194], [4.156, 10.455, -5.194], [4.156, 4.554, -5.194], [6.233, 8.852, -5.194], [6.233, 2.951, -5.194], [2.078, 8.852, -5.194], [2.078, 2.951, -5.194], [8.311, 0.0, -3.117], [6.233, 7.249, -3.117], [8.311, 5.901, -3.117], [6.233, 1.348, -3.117], [4.156, 0.0, -3.117], [2.078, 7.249, -3.117], [4.156, 5.901, -3.117], [2.078, 1.348, -3.117], [8.311, 10.455, -1.039], [8.311, 4.554, -1.039], [4.156, 10.455, -1.039], [4.156, 4.554, -1.039], [6.233, 8.852, -1.039], [6.233, 2.951, -1.039], [2.078, 8.852, -1.039], [2.078, 2.951, -1.039], [8.311, 0.0, 1.039], [6.233, 7.249, 1.039], [8.311, 5.901, 1.039], [6.233, 1.348, 1.039], [4.156, 0.0, 1.039], [2.078, 7.249, 1.039], [4.156, 5.901, 1.039], [2.078, 1.348, 1.039], [8.311, 10.455, 3.117], [8.311, 4.554, 3.117], [4.156, 10.455, 3.117], [4.156, 4.554, 3.117], [6.233, 8.852, 3.117], [6.233, 2.951, 3.117], [2.078, 8.852, 3.117], [2.078, 2.951, 3.117], [8.311, 0.0, 5.194], [6.233, 7.249, 5.194], [8.311, 5.901, 5.194], [6.233, 1.348, 5.194], [4.156, 0.0, 5.194], [2.078, 7.249, 5.194], [4.156, 5.901, 5.194], [2.078, 1.348, 5.194], [0.008, 10.332, 7.179], [4.183, 10.398, 7.231], [4.163, 4.594, 7.308], [8.291, 4.596, 7.304], [2.08, 2.994, 7.292], [2.115, 8.808, 7.298], [6.217, 8.781, 7.305], [6.233, 2.938, 7.323], [8.252, 11.567, 9.242], [4.261, 11.662, 9.324], [2.139, 1.22, 9.268], [8.238, 6.077, 9.321], [4.082, 6.043, 9.349], [6.298, 1.332, 9.399], [2.011, 7.466, 9.532], [6.158, 7.456, 9.559], [0.206, 2.078, 11.148], [4.01, 4.636, 11.384], [8.192, 4.743, 11.395], [3.852, 1.964, 11.446], [8.222, 10.966, 11.675], [4.053, 10.85, 11.682], [1.941, 9.316, 12.129], [6.176, 9.31, 12.146], [1.981, 6.268, 12.139], [6.072, 6.207, 12.204], [6.166, 2.388, 12.96], [1.88, 2.254, 13.363], [3.975, 0.388, 14.447], [8.181, 0.376, 14.477], [8.199, 4.22, 14.502], [3.959, 4.232, 14.524], [4.016, 8.268, 14.508], [8.172, 8.271, 14.523], [1.927, 6.249, 15.196], [6.088, 6.244, 15.206], [6.088, 10.228, 15.308], [1.932, 10.224, 15.308], [6.048, 2.301, 15.52], [1.924, 2.307, 15.684], [1.923, 4.362, 16.899], [6.077, 4.325, 16.885], [1.927, 8.228, 16.825], [6.085, 8.227, 16.808], [1.927, 0.281, 16.92], [6.074, 0.308, 16.91], [8.15, 6.283, 17.516], [4.01, 6.288, 17.502], [8.156, 10.156, 17.534], [4.009, 10.152, 17.518], [8.119, 2.319, 17.572], [4.025, 2.325, 17.581], [1.92, 4.307, 19.806], [6.081, 4.307, 19.822], [1.922, 8.217, 19.78], [6.082, 8.234, 19.805], [1.922, 0.349, 19.829], [6.078, 0.334, 19.848], [8.156, 6.277, 20.496], [4.002, 6.258, 20.468], [8.16, 10.176, 20.497], [4.0, 10.188, 20.485], [8.128, 2.321, 20.477], [4.033, 2.322, 20.466]]}}, {"contact_face": "(111)", "contact_strains_percent": [6.7, 0.2], "area_angstrom2": 98.1, "formula": "Al20As48Er32In24Si25", "electron_barrier_eV": 0.43, "hole_barrier_eV": 0.93, "interface_energy_J_per_m2": 0.43, "rough_electron_barriers_at_the_semiconductors_upper_and_lower_faces_from_the_field_in_its_middle_eV": [0.28, 0.57], "k_mesh": [4, 2, 1], "largest_force_eV_per_angstrom": 0.071, "relaxation_settled": true, "thickest_mixed_layer_angstrom": 2.8, "contact_atoms": 57, "contact_atoms_over_3.6_angstrom_from_the_semiconductors": 31, "structure_from_the_learned_potential": {"lattice_angstrom": [[0.0, 5.901, 0.0], [-16.622, 0.0, 0.0], [-6.602, -0.416, 37.504]], "species": ["Er", "Er", "Er", "Si", "Si", "Si", "Si", "Si", "Si", "Er", "Er", "Er", "Er", "As", "As", "Er", "As", "Er", "As", "As", "As", "In", "As", "As", "In", "In", "In", "Al", "Al", "Al", "Al", "As", "As", "As", "As", "As", "As", "As", "As", "In", "In", "In", "In", "Al", "As", "Al", "As", "Al", "As", "Al", "As", "As", "As", "As", "As", "In", "In", "In", "In", "Al", "As", "Al", "As", "Al", "As", "Al", "As", "As", "As", "As", "As", "In", "In", "In", "In", "Al", "As", "Al", "As", "Al", "As", "Al", "As", "As", "As", "As", "As", "In", "In", "In", "In", "Al", "Al", "As", "Al", "As", "Al", "As", "As", "Er", "As", "In", "In", "In", "As", "As", "Er", "Er", "In", "Er", "Si", "As", "Er", "Er", "Er", "Er", "Si", "Si", "Si", "Si", "Si", "Si", "Er", "Er", "Er", "Er", "Er", "Er", "Si", "Si", "Si", "Si", "Si", "Si", "Er", "Er", "Er", "Er", "Er", "Er", "Si", "Si", "Si", "Si", "Si", "Si", "Er", "Er", "Er"], "cartesian_positions_angstrom": [[-13.032, 5.02, -14.848], [-7.426, 3.034, -14.771], [-1.944, 1.154, -14.748], [-4.877, 1.429, -14.619], [-16.036, 5.414, -14.588], [-10.455, 3.36, -14.488], [-15.217, 3.849, -12.88], [-9.473, 1.676, -12.842], [-4.101, 5.85, -12.825], [-12.793, 2.162, -12.677], [-6.945, 5.93, -12.478], [-1.443, 4.248, -12.478], [-4.62, 2.904, -12.047], [-13.414, 5.259, -12.056], [-7.444, 2.946, -11.912], [-15.881, 0.803, -11.767], [-2.101, 1.421, -11.796], [-10.478, 4.804, -11.617], [-10.736, 1.718, -10.905], [-4.146, 4.527, -9.584], [-16.508, 4.596, -9.582], [-14.351, 2.833, -9.691], [-8.31, 4.943, -9.397], [-12.354, 4.61, -9.258], [-1.991, 2.959, -9.289], [-6.429, 3.145, -9.212], [-10.247, 3.206, -8.753], [-4.136, 5.808, -7.38], [-16.576, 5.825, -7.367], [-12.577, 5.927, -7.242], [-8.287, 5.969, -7.191], [-14.595, 1.412, -7.368], [-6.197, 1.35, -7.312], [-2.06, 1.272, -7.306], [-10.396, 1.259, -7.11], [-12.467, 4.554, -5.194], [-8.311, 4.554, -5.194], [-4.156, 4.554, -5.194], [0.0, 4.554, -5.194], [-14.545, 2.951, -5.194], [-10.389, 2.951, -5.194], [-6.233, 2.951, -5.194], [-2.078, 2.951, -5.194], [-12.467, 0.0, -3.117], [-14.545, 1.348, -3.117], [-8.311, 0.0, -3.117], [-10.389, 1.348, -3.117], [-4.156, 0.0, -3.117], [-6.233, 1.348, -3.117], [0.0, 0.0, -3.117], [-2.078, 1.348, -3.117], [-12.467, 4.554, -1.039], [-8.311, 4.554, -1.039], [-4.156, 4.554, -1.039], [0.0, 4.554, -1.039], [-14.545, 2.951, -1.039], [-10.389, 2.951, -1.039], [-6.233, 2.951, -1.039], [-2.078, 2.951, -1.039], [-12.467, 0.0, 1.039], [-14.545, 1.348, 1.039], [-8.311, 0.0, 1.039], [-10.389, 1.348, 1.039], [-4.156, 0.0, 1.039], [-6.233, 1.348, 1.039], [0.0, 0.0, 1.039], [-2.078, 1.348, 1.039], [-12.467, 4.554, 3.117], [-8.311, 4.554, 3.117], [-4.156, 4.554, 3.117], [0.0, 4.554, 3.117], [-14.545, 2.951, 3.117], [-10.389, 2.951, 3.117], [-6.233, 2.951, 3.117], [-2.078, 2.951, 3.117], [-12.467, 0.0, 5.194], [-14.545, 1.348, 5.194], [-8.311, 0.0, 5.194], [-10.389, 1.348, 5.194], [-4.156, 0.0, 5.194], [-6.233, 1.348, 5.194], [0.0, 0.0, 5.194], [-2.078, 1.348, 5.194], [-4.171, 4.55, 7.223], [-8.361, 4.526, 7.23], [-12.484, 4.558, 7.301], [-16.556, 4.498, 7.342], [-2.09, 3.007, 7.204], [-6.27, 2.96, 7.26], [-10.432, 2.913, 7.294], [-14.465, 2.853, 7.362], [-4.196, 5.85, 9.286], [-8.319, 5.881, 9.263], [-6.247, 1.328, 9.299], [-16.605, 5.948, 9.345], [-2.057, 1.473, 9.332], [-12.466, 5.749, 9.468], [-10.438, 1.326, 9.409], [-14.482, 1.403, 9.634], [-0.022, 2.803, 10.923], [-8.188, 4.688, 11.365], [-4.002, 4.121, 11.443], [-10.236, 3.086, 11.375], [-6.551, 2.558, 11.622], [-12.582, 4.524, 11.633], [-0.349, 5.601, 11.862], [-3.087, 1.186, 11.998], [-13.097, 1.548, 12.499], [-15.403, 3.848, 13.574], [-7.659, 0.264, 13.795], [-10.268, 1.798, 13.754], [-4.786, 5.643, 13.806], [-2.087, 4.23, 13.978], [-11.066, 4.823, 14.266], [-16.519, 1.098, 14.427], [-5.428, 2.926, 14.509], [-8.453, 3.188, 14.676], [-13.895, 5.608, 14.808], [-2.739, 1.505, 14.846], [-13.06, 3.93, 16.398], [-7.551, 1.748, 16.467], [-1.947, 5.781, 16.504], [-10.546, 2.151, 16.637], [-16.036, 4.22, 16.692], [-4.941, 6.033, 16.679], [-2.778, 2.927, 17.303], [-13.871, 1.064, 17.298], [-8.329, 4.829, 17.205], [-0.193, 1.316, 17.463], [-11.278, 5.238, 17.396], [-5.767, 3.209, 17.424], [-15.948, 5.653, 19.235], [-10.429, 3.685, 19.185], [-4.892, 1.669, 19.209], [-13.394, 4.031, 19.394], [-7.861, 2.03, 19.409], [-2.295, 5.963, 19.413], [-0.121, 2.803, 20.041], [-11.213, 0.836, 19.975], [-5.682, 4.748, 19.983], [-14.174, 1.16, 20.213], [-8.641, 5.096, 20.178], [-3.112, 3.097, 20.178], [-13.292, 5.481, 22.035], [-7.772, 3.558, 21.996], [-2.22, 1.544, 21.966], [-10.71, 3.878, 22.152], [-5.214, 1.898, 22.13], [-16.254, 5.772, 22.174]]}, "structure_relaxed_in_r2scan": {"lattice_angstrom": [[0.0, 5.901, 0.0], [-16.622, 0.0, 0.0], [-6.597, -0.404, 37.255]], "species": ["Er", "Er", "Er", "Si", "Si", "Si", "Si", "Si", "Si", "Er", "Er", "Er", "Er", "As", "As", "Er", "As", "Er", "As", "As", "As", "In", "As", "As", "In", "In", "In", "Al", "Al", "Al", "Al", "As", "As", "As", "As", "As", "As", "As", "As", "In", "In", "In", "In", "Al", "As", "Al", "As", "Al", "As", "Al", "As", "As", "As", "As", "As", "In", "In", "In", "In", "Al", "As", "Al", "As", "Al", "As", "Al", "As", "As", "As", "As", "As", "In", "In", "In", "In", "Al", "As", "Al", "As", "Al", "As", "Al", "As", "As", "As", "As", "As", "In", "In", "In", "In", "Al", "Al", "As", "Al", "As", "Al", "As", "As", "Er", "As", "In", "In", "In", "As", "As", "Er", "Er", "In", "Er", "Si", "As", "Er", "Er", "Er", "Er", "Si", "Si", "Si", "Si", "Si", "Si", "Er", "Er", "Er", "Er", "Er", "Er", "Si", "Si", "Si", "Si", "Si", "Si", "Er", "Er", "Er", "Er", "Er", "Er", "Si", "Si", "Si", "Si", "Si", "Si", "Er", "Er", "Er"], "cartesian_positions_angstrom": [[-13.032, 5.037, -14.743], [-7.45, 3.015, -14.655], [-1.952, 1.184, -14.666], [-4.864, 1.46, -14.589], [-16.044, 5.483, -14.517], [-10.454, 3.424, -14.381], [-15.203, 3.83, -12.869], [-9.58, 1.584, -12.833], [-4.108, 5.817, -12.828], [-12.772, 2.146, -12.657], [-6.977, 5.889, -12.477], [-1.414, 4.275, -12.45], [-4.572, 2.885, -12.03], [-13.43, 5.26, -11.997], [-7.343, 2.808, -11.855], [-15.859, 0.79, -11.758], [-2.059, 1.435, -11.773], [-10.575, 4.824, -11.626], [-10.765, 1.71, -10.859], [-4.151, 4.504, -9.57], [-16.512, 4.615, -9.599], [-14.352, 2.844, -9.708], [-8.352, 4.976, -9.44], [-12.365, 4.592, -9.204], [-1.987, 2.945, -9.308], [-6.465, 3.183, -9.223], [-10.237, 3.222, -8.753], [-4.136, 5.813, -7.385], [-16.572, 5.827, -7.373], [-12.561, 5.936, -7.232], [-8.287, 5.97, -7.216], [-14.589, 1.421, -7.364], [-6.198, 1.362, -7.332], [-2.051, 1.276, -7.306], [-10.389, 1.269, -7.105], [-12.467, 4.554, -5.194], [-8.311, 4.554, -5.194], [-4.156, 4.554, -5.194], [0.0, 4.554, -5.194], [-14.545, 2.951, -5.194], [-10.389, 2.951, -5.194], [-6.233, 2.951, -5.194], [-2.078, 2.951, -5.194], [-12.467, 0.0, -3.117], [-14.545, 1.348, -3.117], [-8.311, 0.0, -3.117], [-10.389, 1.348, -3.117], [-4.156, 0.0, -3.117], [-6.233, 1.348, -3.117], [0.0, 0.0, -3.117], [-2.078, 1.348, -3.117], [-12.467, 4.554, -1.039], [-8.311, 4.554, -1.039], [-4.156, 4.554, -1.039], [0.0, 4.554, -1.039], [-14.545, 2.951, -1.039], [-10.389, 2.951, -1.039], [-6.233, 2.951, -1.039], [-2.078, 2.951, -1.039], [-12.467, 0.0, 1.039], [-14.545, 1.348, 1.039], [-8.311, 0.0, 1.039], [-10.389, 1.348, 1.039], [-4.156, 0.0, 1.039], [-6.233, 1.348, 1.039], [0.0, 0.0, 1.039], [-2.078, 1.348, 1.039], [-12.467, 4.554, 3.117], [-8.311, 4.554, 3.117], [-4.156, 4.554, 3.117], [0.0, 4.554, 3.117], [-14.545, 2.951, 3.117], [-10.389, 2.951, 3.117], [-6.233, 2.951, 3.117], [-2.078, 2.951, 3.117], [-12.467, 0.0, 5.194], [-14.545, 1.348, 5.194], [-8.311, 0.0, 5.194], [-10.389, 1.348, 5.194], [-4.156, 0.0, 5.194], [-6.233, 1.348, 5.194], [0.0, 0.0, 5.194], [-2.078, 1.348, 5.194], [-4.174, 4.551, 7.235], [-8.355, 4.526, 7.23], [-12.484, 4.572, 7.307], [-16.561, 4.515, 7.336], [-2.092, 3.003, 7.229], [-6.262, 2.95, 7.283], [-10.432, 2.924, 7.3], [-14.471, 2.863, 7.377], [-4.205, 5.822, 9.329], [-8.328, 5.879, 9.286], [-6.25, 1.321, 9.313], [-16.603, 5.969, 9.343], [-2.067, 1.448, 9.332], [-12.479, 5.785, 9.475], [-10.444, 1.342, 9.402], [-14.507, 1.442, 9.646], [-0.08, 2.774, 10.987], [-8.207, 4.674, 11.381], [-3.997, 4.03, 11.45], [-10.253, 3.09, 11.384], [-6.612, 2.52, 11.665], [-12.562, 4.578, 11.643], [-0.359, 5.556, 11.867], [-2.969, 1.132, 12.037], [-13.043, 1.535, 12.594], [-15.4, 3.762, 13.598], [-7.641, 0.27, 13.778], [-10.224, 1.756, 13.712], [-4.765, 5.63, 13.788], [-2.043, 4.164, 13.959], [-11.086, 4.805, 14.273], [-16.561, 1.072, 14.42], [-5.438, 2.906, 14.492], [-8.461, 3.211, 14.682], [-13.919, 5.605, 14.786], [-2.77, 1.486, 14.822], [-13.073, 3.854, 16.311], [-7.544, 1.703, 16.418], [-1.943, 5.695, 16.46], [-10.53, 2.114, 16.558], [-16.042, 4.208, 16.636], [-4.934, 6.021, 16.619], [-2.815, 2.922, 17.243], [-13.898, 1.086, 17.218], [-8.34, 4.833, 17.165], [-0.233, 1.308, 17.395], [-11.312, 5.22, 17.327], [-5.783, 3.235, 17.35], [-15.929, 5.639, 19.119], [-10.423, 3.651, 19.067], [-4.859, 1.643, 19.112], [-13.377, 4.011, 19.27], [-7.82, 2.018, 19.315], [-2.27, 5.957, 19.314], [-0.118, 2.805, 19.941], [-11.231, 0.835, 19.836], [-5.715, 4.769, 19.865], [-14.193, 1.185, 20.092], [-8.673, 5.134, 20.052], [-3.13, 3.136, 20.068], [-13.265, 5.465, 21.867], [-7.751, 3.573, 21.843], [-2.164, 1.572, 21.798], [-10.683, 3.88, 21.969], [-5.204, 1.913, 21.952], [-16.224, 5.753, 22.013]]}}, {"contact_face": "(130)", "contact_strains_percent": [3.7, 1.5], "area_angstrom2": 98.1, "formula": "Al22As48Er30In22Si22", "electron_barrier_eV": 0.35, "hole_barrier_eV": 1.01, "interface_energy_J_per_m2": 0.39, "rough_electron_barriers_at_the_semiconductors_upper_and_lower_faces_from_the_field_in_its_middle_eV": [0.52, 0.17], "k_mesh": [4, 2, 1], "largest_force_eV_per_angstrom": 0.04, "relaxation_settled": true, "thickest_mixed_layer_angstrom": 3.2, "contact_atoms": 52, "contact_atoms_over_3.6_angstrom_from_the_semiconductors": 25, "structure_from_the_learned_potential": {"lattice_angstrom": [[8.311, 0.0, 0.0], [0.0, 11.803, 0.0], [3.275, -2.029, 35.98]], "species": ["Er", "Er", "Er", "Er", "Er", "Er", "Si", "Si", "Si", "As", "Si", "Si", "Er", "Er", "Er", "Er", "Al", "As", "Al", "Er", "As", "Er", "As", "As", "In", "As", "As", "In", "In", "As", "In", "As", "Al", "Al", "Al", "Al", "As", "As", "As", "As", "As", "As", "As", "In", "In", "In", "In", "Al", "As", "Al", "As", "Al", "As", "Al", "As", "As", "As", "As", "As", "In", "In", "In", "In", "Al", "As", "Al", "As", "Al", "As", "Al", "As", "As", "As", "As", "As", "In", "In", "In", "In", "Al", "As", "Al", "As", "Al", "As", "Al", "As", "As", "As", "As", "As", "In", "In", "In", "In", "Al", "Al", "Al", "Al", "As", "As", "As", "As", "As", "In", "As", "As", "Er", "In", "Er", "Er", "Er", "Er", "Er", "Si", "As", "Si", "Si", "Si", "Si", "Er", "Er", "Er", "Er", "Er", "Er", "Si", "Si", "Si", "Si", "Si", "Si", "Er", "Er", "Er", "Er", "Er", "Er", "Si", "Si", "Si", "Si", "Si", "Si"], "cartesian_positions_angstrom": [[0.21, 8.382, -15.504], [0.155, 0.575, -15.473], [0.149, 4.52, -15.408], [5.281, 2.458, -15.127], [5.311, 6.42, -15.125], [5.354, 10.47, -15.078], [2.375, 6.455, -14.762], [2.223, 2.611, -14.674], [2.289, 10.414, -14.598], [6.488, 8.371, -13.506], [6.315, 4.388, -13.325], [6.601, 0.501, -13.228], [3.698, 8.629, -12.692], [3.27, 4.725, -12.602], [0.122, 10.094, -12.369], [0.188, 2.457, -12.15], [5.508, 2.464, -12.04], [1.46, 7.357, -11.814], [2.796, 11.327, -11.437], [7.149, 6.343, -11.526], [3.152, 1.979, -11.506], [5.969, 11.911, -10.287], [0.66, 0.267, -10.297], [4.318, 4.96, -9.54], [5.652, 8.381, -9.733], [0.198, 4.606, -9.527], [3.827, 10.341, -9.228], [6.296, 3.207, -9.455], [1.835, 8.452, -9.427], [7.997, 10.133, -9.135], [2.438, 3.12, -9.188], [6.168, 1.354, -7.445], [8.313, 5.826, -7.314], [8.264, 11.803, -7.258], [4.068, 11.786, -7.218], [4.251, 5.929, -7.271], [6.297, 7.306, -7.326], [2.049, 1.38, -7.263], [2.089, 7.156, -7.21], [8.311, 10.455, -5.194], [8.311, 4.554, -5.194], [4.156, 10.455, -5.194], [4.156, 4.554, -5.194], [6.233, 8.852, -5.194], [6.233, 2.951, -5.194], [2.078, 8.852, -5.194], [2.078, 2.951, -5.194], [8.311, 0.0, -3.117], [6.233, 7.249, -3.117], [8.311, 5.901, -3.117], [6.233, 1.348, -3.117], [4.156, 0.0, -3.117], [2.078, 7.249, -3.117], [4.156, 5.901, -3.117], [2.078, 1.348, -3.117], [8.311, 10.455, -1.039], [8.311, 4.554, -1.039], [4.156, 10.455, -1.039], [4.156, 4.554, -1.039], [6.233, 8.852, -1.039], [6.233, 2.951, -1.039], [2.078, 8.852, -1.039], [2.078, 2.951, -1.039], [8.311, 0.0, 1.039], [6.233, 7.249, 1.039], [8.311, 5.901, 1.039], [6.233, 1.348, 1.039], [4.156, 0.0, 1.039], [2.078, 7.249, 1.039], [4.156, 5.901, 1.039], [2.078, 1.348, 1.039], [8.311, 10.455, 3.117], [8.311, 4.554, 3.117], [4.156, 10.455, 3.117], [4.156, 4.554, 3.117], [6.233, 8.852, 3.117], [6.233, 2.951, 3.117], [2.078, 8.852, 3.117], [2.078, 2.951, 3.117], [8.311, 0.0, 5.194], [6.233, 7.249, 5.194], [8.311, 5.901, 5.194], [6.233, 1.348, 5.194], [4.156, 0.0, 5.194], [2.078, 7.249, 5.194], [4.156, 5.901, 5.194], [2.078, 1.348, 5.194], [0.029, 10.418, 7.178], [4.181, 10.449, 7.194], [0.008, 4.543, 7.26], [4.119, 4.472, 7.255], [6.247, 8.874, 7.224], [2.113, 8.845, 7.292], [6.246, 2.897, 7.414], [2.056, 2.822, 7.421], [8.262, 11.804, 9.165], [4.0, 5.927, 9.211], [4.31, 11.776, 9.242], [0.06, 6.002, 9.247], [6.137, 7.303, 9.401], [2.059, 7.495, 9.571], [2.139, 1.117, 9.671], [6.296, 1.423, 9.667], [0.54, 4.299, 10.88], [5.169, 9.626, 10.839], [7.976, 10.24, 10.984], [4.397, 4.158, 11.088], [2.303, 10.515, 11.921], [5.194, 6.55, 11.963], [2.191, 2.546, 12.206], [2.047, 6.3, 12.216], [6.91, 0.479, 12.634], [7.009, 4.33, 12.818], [7.338, 8.405, 12.888], [3.934, 8.47, 13.195], [4.014, 0.52, 13.345], [3.968, 4.446, 13.472], [8.262, 2.365, 14.557], [0.034, 6.358, 14.656], [8.251, 10.398, 14.702], [5.189, 10.314, 15.082], [5.213, 6.476, 15.104], [5.17, 2.434, 15.142], [2.033, 8.391, 15.43], [2.05, 0.484, 15.476], [2.026, 4.409, 15.514], [7.3, 8.375, 15.908], [7.254, 0.494, 15.88], [7.28, 4.439, 15.887], [3.238, 10.33, 17.367], [3.234, 2.453, 17.409], [3.25, 6.411, 17.381], [0.137, 10.335, 17.788], [0.129, 2.445, 17.75], [0.162, 6.409, 17.771], [5.338, 8.382, 18.19], [5.315, 0.492, 18.19], [5.349, 4.44, 18.18], [2.245, 8.363, 18.6], [2.223, 0.508, 18.61], [2.238, 4.422, 18.606], [6.459, 10.345, 20.144], [6.512, 2.446, 20.039], [6.548, 6.443, 20.081]]}, "structure_relaxed_in_r2scan": {"lattice_angstrom": [[8.311, 0.0, 0.0], [0.0, 11.803, 0.0], [3.345, -2.048, 35.732]], "species": ["Er", "Er", "Er", "Er", "Er", "Er", "Si", "Si", "Si", "As", "Si", "Si", "Er", "Er", "Er", "Er", "Al", "As", "Al", "Er", "As", "Er", "As", "As", "In", "As", "As", "In", "In", "As", "In", "As", "Al", "Al", "Al", "Al", "As", "As", "As", "As", "As", "As", "As", "In", "In", "In", "In", "Al", "As", "Al", "As", "Al", "As", "Al", "As", "As", "As", "As", "As", "In", "In", "In", "In", "Al", "As", "Al", "As", "Al", "As", "Al", "As", "As", "As", "As", "As", "In", "In", "In", "In", "Al", "As", "Al", "As", "Al", "As", "Al", "As", "As", "As", "As", "As", "In", "In", "In", "In", "Al", "Al", "Al", "Al", "As", "As", "As", "As", "As", "In", "As", "As", "Er", "In", "Er", "Er", "Er", "Er", "Er", "Si", "As", "Si", "Si", "Si", "Si", "Er", "Er", "Er", "Er", "Er", "Er", "Si", "Si", "Si", "Si", "Si", "Si", "Er", "Er", "Er", "Er", "Er", "Er", "Si", "Si", "Si", "Si", "Si", "Si"], "cartesian_positions_angstrom": [[0.181, 8.418, -15.449], [0.122, 0.588, -15.438], [0.129, 4.519, -15.35], [5.253, 2.47, -15.064], [5.28, 6.47, -15.045], [5.319, 10.487, -15.024], [2.311, 6.47, -14.682], [2.185, 2.624, -14.613], [2.22, 10.42, -14.592], [6.472, 8.447, -13.425], [6.338, 4.388, -13.298], [6.605, 0.497, -13.17], [3.627, 8.644, -12.767], [3.339, 4.743, -12.625], [0.158, 10.124, -12.349], [0.204, 2.475, -12.179], [5.51, 2.453, -12.04], [1.5, 7.365, -11.771], [2.861, 11.331, -11.421], [7.176, 6.403, -11.607], [3.118, 1.994, -11.565], [6.091, 11.951, -10.248], [0.736, 0.31, -10.294], [4.271, 4.964, -9.554], [5.667, 8.326, -9.749], [0.147, 4.664, -9.528], [3.932, 10.371, -9.258], [6.274, 3.232, -9.469], [1.912, 8.518, -9.428], [8.03, 10.143, -9.168], [2.365, 3.139, -9.228], [6.183, 1.37, -7.434], [8.306, 5.84, -7.321], [8.273, 11.793, -7.278], [4.086, 11.802, -7.228], [4.242, 5.923, -7.284], [6.289, 7.304, -7.304], [2.044, 1.382, -7.279], [2.09, 7.17, -7.209], [8.311, 10.455, -5.194], [8.311, 4.554, -5.194], [4.156, 10.455, -5.194], [4.156, 4.554, -5.194], [6.233, 8.852, -5.194], [6.233, 2.951, -5.194], [2.078, 8.852, -5.194], [2.078, 2.951, -5.194], [8.311, 0.0, -3.117], [6.233, 7.249, -3.117], [8.311, 5.901, -3.117], [6.233, 1.348, -3.117], [4.156, 0.0, -3.117], [2.078, 7.249, -3.117], [4.156, 5.901, -3.117], [2.078, 1.348, -3.117], [8.311, 10.455, -1.039], [8.311, 4.554, -1.039], [4.156, 10.455, -1.039], [4.156, 4.554, -1.039], [6.233, 8.852, -1.039], [6.233, 2.951, -1.039], [2.078, 8.852, -1.039], [2.078, 2.951, -1.039], [8.311, 0.0, 1.039], [6.233, 7.249, 1.039], [8.311, 5.901, 1.039], [6.233, 1.348, 1.039], [4.156, 0.0, 1.039], [2.078, 7.249, 1.039], [4.156, 5.901, 1.039], [2.078, 1.348, 1.039], [8.311, 10.455, 3.117], [8.311, 4.554, 3.117], [4.156, 10.455, 3.117], [4.156, 4.554, 3.117], [6.233, 8.852, 3.117], [6.233, 2.951, 3.117], [2.078, 8.852, 3.117], [2.078, 2.951, 3.117], [8.311, 0.0, 5.194], [6.233, 7.249, 5.194], [8.311, 5.901, 5.194], [6.233, 1.348, 5.194], [4.156, 0.0, 5.194], [2.078, 7.249, 5.194], [4.156, 5.901, 5.194], [2.078, 1.348, 5.194], [0.002, 10.415, 7.176], [4.143, 10.443, 7.213], [-0.008, 4.517, 7.227], [4.099, 4.481, 7.251], [6.212, 8.873, 7.267], [2.081, 8.835, 7.313], [6.222, 2.897, 7.426], [2.042, 2.826, 7.436], [8.232, 11.816, 9.177], [3.984, 5.955, 9.213], [4.257, 11.78, 9.272], [0.036, 5.95, 9.242], [6.141, 7.281, 9.419], [2.012, 7.462, 9.574], [2.098, 1.168, 9.64], [6.254, 1.42, 9.651], [0.485, 4.296, 10.92], [5.078, 9.808, 11.041], [7.93, 10.233, 10.96], [4.393, 4.162, 11.087], [2.148, 10.49, 12.154], [5.219, 6.561, 11.93], [2.222, 2.56, 12.189], [2.057, 6.235, 12.216], [6.972, 0.499, 12.648], [6.992, 4.353, 12.874], [7.343, 8.394, 12.859], [3.914, 8.448, 13.19], [4.051, 0.538, 13.274], [3.995, 4.44, 13.501], [8.309, 2.398, 14.516], [0.066, 6.351, 14.606], [8.341, 10.39, 14.588], [5.232, 10.33, 14.974], [5.28, 6.483, 15.045], [5.23, 2.402, 15.086], [2.059, 8.393, 15.388], [2.077, 0.483, 15.414], [2.027, 4.408, 15.48], [7.334, 8.388, 15.831], [7.287, 0.476, 15.819], [7.309, 4.433, 15.861], [3.302, 10.332, 17.216], [3.281, 2.458, 17.28], [3.291, 6.411, 17.243], [0.188, 10.342, 17.68], [0.184, 2.408, 17.647], [0.206, 6.422, 17.662], [5.367, 8.381, 18.053], [5.346, 0.49, 18.068], [5.355, 4.434, 18.049], [2.28, 8.364, 18.484], [2.274, 0.493, 18.488], [2.251, 4.418, 18.503], [6.519, 10.344, 19.952], [6.573, 2.452, 19.867], [6.598, 6.436, 19.876]]}}, {"contact_face": "(111)", "contact_strains_percent": [6.6, 0.3], "area_angstrom2": 98.1, "formula": "Al20As48Er28In23Si21", "electron_barrier_eV": 0.34, "hole_barrier_eV": 1.02, "interface_energy_J_per_m2": 0.4, "rough_electron_barriers_at_the_semiconductors_upper_and_lower_faces_from_the_field_in_its_middle_eV": [0.26, 0.42], "k_mesh": [4, 2, 1], "largest_force_eV_per_angstrom": 0.06, "relaxation_settled": true, "thickest_mixed_layer_angstrom": 2.3, "contact_atoms": 49, "contact_atoms_over_3.6_angstrom_from_the_semiconductors": 22, "structure_from_the_learned_potential": {"lattice_angstrom": [[0.0, 5.901, 0.0], [-16.622, 0.0, 0.0], [4.96, 2.962, 35.298]], "species": ["Er", "Er", "Er", "Si", "Si", "Si", "Si", "Si", "Si", "Er", "Er", "Er", "Si", "As", "Er", "As", "Er", "Er", "As", "As", "Er", "As", "In", "As", "As", "In", "In", "As", "In", "Al", "Al", "Al", "Al", "As", "As", "As", "As", "As", "As", "As", "As", "In", "In", "In", "In", "Al", "As", "Al", "As", "Al", "As", "Al", "As", "As", "As", "As", "As", "In", "In", "In", "In", "Al", "As", "Al", "As", "Al", "As", "Al", "As", "As", "As", "As", "As", "In", "In", "In", "In", "Al", "As", "Al", "As", "Al", "As", "Al", "As", "As", "As", "As", "In", "As", "In", "In", "In", "Al", "Al", "As", "As", "Al", "Al", "As", "As", "As", "As", "Er", "Er", "In", "Er", "In", "As", "As", "Er", "In", "Er", "Si", "Er", "Si", "Er", "Er", "Er", "Si", "Si", "Si", "Si", "Si", "Si", "Er", "Er", "Er", "Er", "Er", "Er", "Si", "Si", "Si", "Si", "Si", "Si", "Er", "Er", "Er"], "cartesian_positions_angstrom": [[-8.388, 6.011, -15.348], [-14.002, 4.086, -15.332], [-2.864, 2.097, -15.148], [-14.679, 1.119, -15.052], [-9.111, 3.042, -15.041], [-3.532, 5.006, -14.917], [-10.306, 1.546, -13.35], [-15.831, 5.74, -13.275], [-4.709, 3.7, -13.172], [-11.098, 4.611, -13.294], [-5.404, 0.669, -12.937], [-16.415, 2.731, -12.93], [-8.417, 0.272, -12.598], [-13.914, 4.448, -12.534], [-13.236, 1.435, -12.443], [-2.685, 2.289, -12.147], [-7.952, 3.356, -12.213], [-2.155, 5.294, -12.011], [-10.83, 2.748, -11.297], [-7.17, 0.956, -10.708], [-10.055, 0.238, -10.147], [-0.102, 4.692, -9.707], [-14.664, 2.849, -9.852], [-4.066, 4.81, -9.552], [-12.601, 4.803, -9.353], [-5.965, 3.028, -9.366], [-2.093, 3.057, -9.276], [-8.293, 4.293, -9.044], [-10.649, 3.256, -8.583], [-16.59, 5.842, -7.394], [-4.095, 5.856, -7.302], [-8.128, 5.898, -7.228], [-12.692, 5.932, -7.211], [-14.639, 1.496, -7.402], [-2.049, 1.321, -7.326], [-6.105, 1.386, -7.289], [-10.413, 1.124, -7.188], [-12.467, 4.554, -5.194], [-8.311, 4.554, -5.194], [-4.156, 4.554, -5.194], [0.0, 4.554, -5.194], [-14.545, 2.951, -5.194], [-10.389, 2.951, -5.194], [-6.233, 2.951, -5.194], [-2.078, 2.951, -5.194], [-12.467, 0.0, -3.117], [-14.545, 1.348, -3.117], [-8.311, 0.0, -3.117], [-10.389, 1.348, -3.117], [-4.156, 0.0, -3.117], [-6.233, 1.348, -3.117], [0.0, 0.0, -3.117], [-2.078, 1.348, -3.117], [-12.467, 4.554, -1.039], [-8.311, 4.554, -1.039], [-4.156, 4.554, -1.039], [0.0, 4.554, -1.039], [-14.545, 2.951, -1.039], [-10.389, 2.951, -1.039], [-6.233, 2.951, -1.039], [-2.078, 2.951, -1.039], [-12.467, 0.0, 1.039], [-14.545, 1.348, 1.039], [-8.311, 0.0, 1.039], [-10.389, 1.348, 1.039], [-4.156, 0.0, 1.039], [-6.233, 1.348, 1.039], [0.0, 0.0, 1.039], [-2.078, 1.348, 1.039], [-12.467, 4.554, 3.117], [-8.311, 4.554, 3.117], [-4.156, 4.554, 3.117], [0.0, 4.554, 3.117], [-14.545, 2.951, 3.117], [-10.389, 2.951, 3.117], [-6.233, 2.951, 3.117], [-2.078, 2.951, 3.117], [-12.467, 0.0, 5.194], [-14.545, 1.348, 5.194], [-8.311, 0.0, 5.194], [-10.389, 1.348, 5.194], [-4.156, 0.0, 5.194], [-6.233, 1.348, 5.194], [0.0, 0.0, 5.194], [-2.078, 1.348, 5.194], [-4.152, 4.408, 7.116], [-8.283, 4.444, 7.148], [-16.587, 4.598, 7.347], [-10.459, 3.012, 7.228], [-12.53, 4.634, 7.392], [-2.003, 2.96, 7.247], [-6.225, 2.821, 7.342], [-14.545, 2.925, 7.36], [-4.043, 5.756, 9.085], [-8.325, 5.772, 9.156], [-10.346, 1.438, 9.312], [-2.117, 1.376, 9.33], [-12.532, 0.267, 9.417], [-16.582, 5.97, 9.453], [-6.17, 1.188, 9.467], [-14.642, 1.648, 9.714], [-8.438, 4.182, 11.079], [-3.358, 4.488, 11.107], [-0.796, 2.941, 11.302], [-11.092, 3.089, 11.613], [-4.014, 1.988, 11.597], [-5.936, 5.402, 11.781], [-9.026, 0.834, 11.906], [-12.067, 5.797, 11.89], [-0.071, 5.67, 11.945], [-14.408, 1.178, 12.904], [-13.357, 4.096, 13.63], [-2.612, 5.604, 13.724], [-2.033, 2.628, 13.906], [-8.216, 3.537, 13.94], [-7.455, 0.657, 14.02], [-10.637, 0.384, 14.556], [-16.216, 4.286, 14.596], [-4.991, 2.284, 14.605], [-11.045, 3.334, 14.737], [-5.611, 5.197, 14.756], [-0.209, 1.369, 14.837], [-1.288, 5.862, 16.593], [-6.829, 3.892, 16.537], [-12.352, 1.969, 16.457], [-13.046, 4.893, 16.761], [-1.97, 2.884, 16.79], [-7.533, 0.908, 16.775], [-4.207, 5.653, 17.324], [-9.778, 3.721, 17.325], [-15.283, 1.75, 17.333], [-15.951, 4.672, 17.546], [-4.907, 2.672, 17.469], [-10.504, 0.728, 17.504], [-0.482, 3.277, 19.377], [-6.052, 1.329, 19.215], [-11.652, 5.302, 19.357], [-12.318, 2.308, 19.477], [-1.175, 6.192, 19.566], [-6.775, 4.261, 19.449]]}, "structure_relaxed_in_r2scan": {"lattice_angstrom": [[0.0, 5.901, 0.0], [-16.622, 0.0, 0.0], [5.017, 2.905, 35.071]], "species": ["Er", "Er", "Er", "Si", "Si", "Si", "Si", "Si", "Si", "Er", "Er", "Er", "Si", "As", "Er", "As", "Er", "Er", "As", "As", "Er", "As", "In", "As", "As", "In", "In", "As", "In", "Al", "Al", "Al", "Al", "As", "As", "As", "As", "As", "As", "As", "As", "In", "In", "In", "In", "Al", "As", "Al", "As", "Al", "As", "Al", "As", "As", "As", "As", "As", "In", "In", "In", "In", "Al", "As", "Al", "As", "Al", "As", "Al", "As", "As", "As", "As", "As", "In", "In", "In", "In", "Al", "As", "Al", "As", "Al", "As", "Al", "As", "As", "As", "As", "In", "As", "In", "In", "In", "Al", "Al", "As", "As", "Al", "Al", "As", "As", "As", "As", "Er", "Er", "In", "Er", "In", "As", "As", "Er", "In", "Er", "Si", "Er", "Si", "Er", "Er", "Er", "Si", "Si", "Si", "Si", "Si", "Si", "Er", "Er", "Er", "Er", "Er", "Er", "Si", "Si", "Si", "Si", "Si", "Si", "Er", "Er", "Er"], "cartesian_positions_angstrom": [[-8.434, 6.087, -15.307], [-14.025, 4.123, -15.266], [-2.91, 2.148, -15.01], [-14.677, 1.146, -14.999], [-9.149, 3.091, -14.982], [-3.568, 5.064, -14.844], [-10.367, 1.506, -13.299], [-15.843, 5.731, -13.247], [-4.928, 3.782, -13.179], [-11.112, 4.628, -13.257], [-5.455, 0.719, -12.915], [-16.381, 2.684, -12.877], [-8.424, 0.277, -12.582], [-13.886, 4.468, -12.507], [-13.27, 1.46, -12.433], [-2.475, 2.137, -12.05], [-8.085, 3.343, -12.202], [-2.237, 5.19, -12.003], [-10.875, 2.754, -11.296], [-7.173, 1.008, -10.696], [-10.112, 0.254, -10.192], [-0.065, 4.641, -9.694], [-14.615, 2.802, -9.837], [-4.054, 4.795, -9.535], [-12.58, 4.776, -9.322], [-5.995, 3.073, -9.342], [-2.088, 3.018, -9.313], [-8.289, 4.377, -9.074], [-10.594, 3.278, -8.585], [-16.59, 5.82, -7.422], [-4.079, 5.862, -7.308], [-8.143, 5.927, -7.226], [-12.669, 5.933, -7.217], [-14.632, 1.478, -7.379], [-2.036, 1.322, -7.318], [-6.103, 1.393, -7.288], [-10.406, 1.144, -7.18], [-12.467, 4.554, -5.194], [-8.311, 4.554, -5.194], [-4.156, 4.554, -5.194], [0.0, 4.554, -5.194], [-14.545, 2.951, -5.194], [-10.389, 2.951, -5.194], [-6.233, 2.951, -5.194], [-2.078, 2.951, -5.194], [-12.467, 0.0, -3.117], [-14.545, 1.348, -3.117], [-8.311, 0.0, -3.117], [-10.389, 1.348, -3.117], [-4.156, 0.0, -3.117], [-6.233, 1.348, -3.117], [0.0, 0.0, -3.117], [-2.078, 1.348, -3.117], [-12.467, 4.554, -1.039], [-8.311, 4.554, -1.039], [-4.156, 4.554, -1.039], [0.0, 4.554, -1.039], [-14.545, 2.951, -1.039], [-10.389, 2.951, -1.039], [-6.233, 2.951, -1.039], [-2.078, 2.951, -1.039], [-12.467, 0.0, 1.039], [-14.545, 1.348, 1.039], [-8.311, 0.0, 1.039], [-10.389, 1.348, 1.039], [-4.156, 0.0, 1.039], [-6.233, 1.348, 1.039], [0.0, 0.0, 1.039], [-2.078, 1.348, 1.039], [-12.467, 4.554, 3.117], [-8.311, 4.554, 3.117], [-4.156, 4.554, 3.117], [0.0, 4.554, 3.117], [-14.545, 2.951, 3.117], [-10.389, 2.951, 3.117], [-6.233, 2.951, 3.117], [-2.078, 2.951, 3.117], [-12.467, 0.0, 5.194], [-14.545, 1.348, 5.194], [-8.311, 0.0, 5.194], [-10.389, 1.348, 5.194], [-4.156, 0.0, 5.194], [-6.233, 1.348, 5.194], [0.0, 0.0, 5.194], [-2.078, 1.348, 5.194], [-4.171, 4.428, 7.144], [-8.291, 4.459, 7.153], [-16.591, 4.601, 7.34], [-10.466, 3.034, 7.221], [-12.54, 4.651, 7.387], [-2.02, 2.973, 7.264], [-6.24, 2.822, 7.359], [-14.55, 2.923, 7.371], [-4.054, 5.734, 9.156], [-8.349, 5.784, 9.17], [-10.359, 1.477, 9.307], [-2.104, 1.365, 9.343], [-12.525, 0.287, 9.436], [-16.576, 5.954, 9.471], [-6.209, 1.191, 9.474], [-14.646, 1.632, 9.7], [-8.446, 4.16, 11.08], [-3.442, 4.449, 11.192], [-0.717, 2.889, 11.343], [-11.074, 3.095, 11.662], [-3.846, 1.857, 11.61], [-5.971, 5.45, 11.778], [-9.051, 0.825, 11.886], [-12.053, 5.825, 11.908], [-0.044, 5.625, 11.977], [-14.39, 1.158, 13.046], [-13.384, 4.061, 13.584], [-2.622, 5.558, 13.742], [-2.04, 2.601, 13.86], [-8.243, 3.53, 13.91], [-7.455, 0.695, 13.969], [-10.642, 0.383, 14.527], [-16.244, 4.281, 14.532], [-5.004, 2.297, 14.53], [-11.012, 3.319, 14.652], [-5.619, 5.192, 14.683], [-0.189, 1.372, 14.766], [-1.31, 5.813, 16.499], [-6.863, 3.868, 16.449], [-12.387, 1.948, 16.379], [-13.058, 4.872, 16.69], [-1.977, 2.846, 16.701], [-7.555, 0.864, 16.683], [-4.194, 5.629, 17.225], [-9.771, 3.695, 17.221], [-15.277, 1.74, 17.232], [-15.933, 4.676, 17.442], [-4.896, 2.66, 17.342], [-10.494, 0.697, 17.403], [-0.463, 3.255, 19.228], [-6.032, 1.302, 19.064], [-11.632, 5.257, 19.24], [-12.313, 2.266, 19.35], [-1.204, 6.161, 19.396], [-6.768, 4.251, 19.29]]}}], "notes_on_the_results": {"notes": ["in cells 1, 2, 3 and 4 the two interfaces together are rich in the semiconductor's anions, as the search could choose among a face's endings and add atoms; a real contact with fewer to draw on could have another barrier", "in all of its cells the two crystals have mixed, so the interface isn't abrupt: the barrier there is that of the mixed layer found, and not of the contact's own crystal and face, and the interface energy includes the heat of that reaction, as far as this thin cell and short search let it go", "the search could add or remove atoms at the chemical potentials given, as if from a reservoir, and the interface energy includes what that gained; had the two crystals been their only source, with pure elements left over or the alloy's proportions shifted, the same cells would give 1.00 J/m², or less if those elements reacted in turn"]}, "run_times": ["structure search with the learned potential PET-MAD, 4 runs (140 to 152 atoms): 621 to 896 s each on 16 vCPUs (AMD EPYC).", "r²SCAN relaxation in our DFT code, 4 runs (140 to 152 atoms): 191 to 276 s each on 16 vCPUs (AMD EPYC).", "r²SCAN single point in our DFT code (152 atoms): 1,069 s on 16 vCPUs (AMD EPYC).", "r²SCAN single point in our DFT code, 3 runs (140 to 149 atoms): 167 to 194 s each on 16 vCPUs (AMD EPYC)."]}